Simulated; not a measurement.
{"film": "amorphous In–Zn oxide (In:Zn = 5:1)", "defect": "an oxygen vacancy", "method": "Plane-wave PAW DFT in VASP 6.6.1, with the potentials In_d, Ga_d_GW, Zn, O and H, at 450 eV, in a periodic amorphous cell of about 72 metal atoms, made self-consistent at the one k-point (¼, ¼, ¼). Each run begins with a rough one in PBEsol, which in a charged cell gives a BRMIX warning, as it starts from neutral atoms. Every run is a single point at a structure that r²SCAN relaxed in our DFT code, in a cell that a learned potential had quenched. A defect's structure is a minimum from a search about one site. It needn't be the lowest there, nor its charge the stable one. The cell has one defect for about 100 O, and a uniform background cancels any charge. Its O are matched to the perfect film's by the least movement, which also names any vacant site, and a distance from the defect is from the nearest of that site and its H. r²SCAN and LAK are meta-GGAs, and HSE06 is a screened hybrid. A quadrupole coupling, as NMR sees it, is C_Q = eQV_zz/h, where V_zz is the largest principal value in size of the electric field gradient at the nucleus, with the atoms at rest and no spin. η is that tensor's asymmetry, from 0 to 1, and near 1 the sign of C_Q means little. Q is 2.85783 for ²H, −25.58 for ¹⁷O, 772 for ¹¹⁵In, 107 for ⁷¹Ga and 122 for ⁶⁷Zn, in mb (Pyykkö, Mol. Phys. 116, 1328, 2018), the last good to 8%. The cores are frozen, so their polarisation is left out. The atoms described are any H, any hydroxyl's O, the nearest metal to any H on metal and, where electrons are trapped, the nearby metal or pair of metals whose spheres gain most s electrons in r²SCAN. Beside an H, those must also match the metals that hold the electrons in our DFT code. If that leaves no O or no metal, the most changed one is added, which is that within 4 Å whose 1s level the defect moves most, up or down. In, Ga and Zn count as bonded to O within 2.65, 2.35 and 2.5 Å, and to H within 2.45, 2.2 and 2.25, and H to O within 1.3.", "film's_making": "The film is modelled by 7 cubic, periodic and stoichiometric cells of 174 atoms, with no surface and no hydrogen of their own. A learned potential cooled each from a melt, at 30 K/ps from 1,900 to 700 K, at no pressure. Most compositions were cooled more slowly, but those like this one then tend to crystallise. 1 more of this film's cells was dropped for beginning to crystallise. r²SCAN relaxed the cells to zero pressure, though a cube keeps a shear stress of about 1 GPa, and aged them: it put a vacancy (neutral, and +2) or a proton at each O, or a hydride beside each metal atom, relaxed, undid that and relaxed again, and kept any form that was over 0.04 eV lower with no O–O or metal–metal bond. A wider search can still find lower ones. A sputtered or ALD film isn't made so, and its structure may differ.", "known_errors": "Against PySCF's r²SCAN with all electrons in 11 small molecules, the gradients at In, Ga and Zn were on average 10 to 12% too small with the usual potentials, and 2 to 4% with semicore ones, which free the next s and p shells. With either they were about 4% too small at O, and 3% too large at H. In four cells of amorphous InGaZnO₄, semicore potentials raised In's by 10%, Ga's by 9% and Zn's by 4%. No value here is corrected for that. In five defects' cells with the usual potentials, a cutoff of 600 eV or four k-points moved an element's in r²SCAN by under 1% on average. No larger cell was tried, and no second code has repeated a film.", "lab_check": "Against seven measured couplings of Zn, Ga and O in crystalline oxides and hydroxides, r²SCAN's median miss was 20%, which misses our bar of 15%, LAK's 20% and HSE06's 18%. r²SCAN's were 20 to 26% too small at three Ga, 43% at the one Zn, and up to 17% too large at three O. With semicore potentials, which we tried afterwards, its median miss was 18%. We found none at In or H, or in a film.", "series": "Quadrupole couplings: oxygen vacancies in amorphous In–Zn oxide (In:Zn = 5:1)", "cell": {"name": "cell 4, site 96, from a later search", "atoms_with_no_defect": "In60 Zn12 O102", "side_Å": 13.25, "film's_density_g/cm³": 6.63}, "charge": "+2", "metals_about_the_vacant_site_in_the_perfect_film": "In4", "atoms_within_4_Å_of_the_defect_or_described_below,_by_their_numbers_in_this_cell,_xyz_in_Å": "the vacant site: 0.00 0.00 0.00; O 153: 1.21 1.58 -0.65; O 171: -0.74 0.44 2.07; In 39: -0.79 2.12 0.58; O 144: -2.01 1.31 -0.97; In 53: -1.60 -1.44 1.61; In 30: -1.79 -0.52 -1.95; In 38: 2.72 0.68 0.44; O 77: -2.44 -1.71 -0.33; O 164: -0.50 -2.22 -2.34; O 119: -0.49 0.57 -3.21; O 122: -0.61 -3.20 0.88; In 50: 1.48 1.24 -2.83; O 146: 3.11 -1.31 0.78; O 108: 2.27 1.10 2.48; O 84: 2.43 -0.73 -2.49; In 55: 0.95 -0.03 3.55; Zn 71: -1.23 2.52 -2.44; O 132: -0.60 3.70 -0.92; O 124: 0.45 3.50 1.67", "nuclei": [{"nucleus": "¹⁷O of atom 171", "is": "the most changed O within 4 Å", "neighbours_(and_how_many_O_each_metal_has)": "In at 2.11 Å (5 O), In at 2.25 Å (6 O), In at 2.30 Å (5 O), In at 2.34 Å (6 O)", "from_the_defect_Å": 2.25, "in_the_perfect_film": "In at 2.11 Å (6 O), In at 2.11 Å (5 O), In at 2.22 Å (5 O), In at 2.46 Å (6 O)", "moved_from_there_Å": 0.41, "in_the_perfect_film_in_r²SCAN": {"C_Q_MHz": 3.41, "η": 0.38}, "C_Q_MHz": {"r²SCAN": 2.54, "LAK": 2.36, "HSE06": 2.67}, "η": {"r²SCAN": 0.9, "LAK": 0.91, "HSE06": 0.92}}, {"nucleus": "¹¹⁵In of atom 30", "is": "the most changed metal within 4 Å", "neighbours": "O at 2.05, 2.08, 2.10, 2.12 and 2.17 Å; nearest metal Zn at 3.13 Å", "from_the_defect_Å": 2.7, "in_the_perfect_film": "O at 2.12, 2.13, 2.14, 2.15, 2.18 and 2.29 Å; nearest metal Zn at 3.09 Å", "moved_from_there_Å": 0.45, "in_the_perfect_film_in_r²SCAN": {"C_Q_MHz": 169, "η": 0.53}, "C_Q_MHz": {"r²SCAN": 261, "LAK": 257, "HSE06": 273}, "η": {"r²SCAN": 0.52, "LAK": 0.53, "HSE06": 0.54}}], "other_atoms_within_4_Å": {"columns": "the atom (and its neighbours), its distance from the defect in Å, C_Q in MHz in the perfect film in r²SCAN, the same here in r²SCAN, LAK and HSE06, and η here in r²SCAN", "rows": ["O 153 (In4) 2.10 -2.84 2.54 2.31 2.73 0.50", "In 39 (6 O) 2.34 -62 163 162 174 0.84", "O 144 (In2Zn2) 2.59 -1.77 -1.58 -1.40 -1.81 0.64", "In 53 (5 O) 2.69 306 246 243 258 0.24", "In 38 (4 O) 2.84 -311 239 235 248 0.82", "O 77 (In4) 3.00 2.47 1.85 1.80 1.91 0.50", "O 164 (In3Zn) 3.27 -3.04 -2.76 -2.51 -2.98 0.84", "O 119 (In3Zn) 3.29 2.99 3.55 3.31 3.75 0.14", "O 122 (In4) 3.38 -1.98 1.92 1.71 2.04 0.56", "In 50 (5 O, was 6 O) 3.43 -182 254 253 269 0.95", "O 146 (In2Zn) 3.46 4.91 4.49 4.19 4.70 0.26", "O 108 (In3) 3.54 4.87 4.15 3.87 4.38 0.71", "O 84 (In3) 3.56 -2.23 2.56 2.33 2.79 0.81", "In 55 (5 O) 3.68 -235 -264 -262 -281 0.31", "Zn 71 (5 O) 3.72 28.0 12.3 12.5 12.3 0.84", "O 132 (In3Zn) 3.86 2.45 2.53 2.38 2.69 0.41", "O 124 (In4) 3.90 -3.35 -2.95 -2.74 -3.13 0.14"]}, "run_times": ["r²SCAN ground state, with core levels and field gradients, in VASP, 2 runs (173 to 174 atoms): 573 to 609 s each on 16 vCPUs (Intel Xeon).", "LAK ground state, with core levels and field gradients, in VASP (173 atoms): 790 s on 16 vCPUs (Intel Xeon).", "HSE06 ground state, with core levels and field gradients, in VASP (173 atoms): 2,869 s on 16 vCPUs (AMD EPYC)."]}